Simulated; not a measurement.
{"formula": "IrPS", "space_group": "Pca2_1", "property": "Bader charges", "method": {"name": "r²SCAN, with Bader's analysis of the density", "program": "our DFT code", "known_error": "In our tests on over 100 crystals, our DFT code's and VASP's mean charges of an element differed by 0.01 e in the median, and by about 0.3 e at most, in perchlorates, where our DFT code's match a calculation with all the electrons."}, "notes": ["A Bader charge is not an oxidation state: in a salt it's usually smaller, and in an alloy it also counts how the atoms share the space.", "Our own script averages the atoms' charges, and gives any maximum of the density on a bond between two like atoms of a non-metal or metalloid to those atoms.", "The values leave out spin–orbit coupling.", "The remaining notes are on the crystal's structure and ground state.", "The gap in r²SCAN is typically 20 to 30% too narrow, by our tests.", "With spin–orbit coupling a gap in r²SCAN is usually too narrow, so it needn't be nearer the real one than the gap without."], "structure": {"cell": {"a": 5.666, "b": 5.691, "c": 5.652}, "sites": [["Ir", "4a", 0.008, 0.2417, 0], ["P", "4a", 0.112, 0.1337, 0.3848], ["S", "4a", 0.1095, 0.642, 0.105]], "relaxed_in": "r²SCAN", "starting_structure": "a calculated one from the Open Quantum Materials Database"}, "values": {"mean_charges_e": {"Ir": 0.19, "P": 0.36, "S": -0.54}, "mean_basin_volumes_Å3": {"Ir": 16.2, "P": 13.2, "S": 16.1}}, "ground_state": {"method": "r²SCAN", "program": "our DFT code", "energy_above_hull_meV_per_atom": 0, "magnetic_order": "none"}, "run_times": {"this_property": ["Our DFT code, r²SCAN single point with Bader charges (12 atoms, 200 k-points): 32 s on 4 vCPUs (AMD EPYC)."]}}